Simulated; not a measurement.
{"material": "amorphous Ge₂Nd₂O₇ on 4H-SiC", "family": "amorphous insulators on GaN and silicon carbide", "design": {"channel": "4H-SiC", "host": "Ge", "guest": "Nd", "share": 0.5, "nitrogen": 0}, "what": "band alignment of amorphous Ge₂Nd₂O₇ on 4H-SiC(0001)", "method": "The line-up is the mean of 10 stacks in r²SCAN, and the insulator's edges are the median of 6 vibrating cells in dielectric-dependent PBE0. All were quenched with the learned potential PET-MAD. The channel's edges are HSE06's, with spin–orbit coupling. The code is our DFT code, but for the channel's lattice and spin–orbit shift and the permittivity, which are VASP's. The interfaces are abrupt, with no interlayer. A stack has a gap if r²SCAN gives it over 0.3 eV at its one k-point. The others are averaged in, and the barriers are unsound if they are the majority. The optical permittivity is from r²SCAN in VASP.", "check_against_measurements": {"summary": "Barriers for holes were compared with 18 photoemission values from three groups, mostly of simple oxides on GaN. A change of insulator within one group's values was 0.63 eV off, against 1.03 eV for predicting no change, but among the metal oxides alone it was hardly better than predicting no change. Barriers for electrons failed the same check (1.6 eV off, no better than no change), and oxynitrides, the interface's own dipole and the other properties are unchecked.", "properties": {"barrier for holes": {"bar": "missed, with an error in a change of 0.63 eV, where 0.5 was allowed and predicting no change gives 1.03", "least_change_taken_as_resolved": "0.65 eV"}}, "failed": {"barrier for electrons": "an error in a change of 1.63 eV, against a bar of 0.50 and 1.60 for predicting no change"}}, "known_limit": "Against 12 measured cases on GaN and SiC, ten of this method's conduction edges were within about 0.8 eV, as often high as low. MgO's was about 3 eV too low, and that of an oxide of Al and Ti 1.5 eV too high. So a change in the barrier for electrons between insulators was no better than predicting none. Where our DFT code holds a lanthanide's 4f shell in the core, it uses pslibrary's PAW files with an added f projector. That projector was set by agreement with VASP, so a repeat in VASP isn't wholly independent.", "caveats": ["The learned potential treated Nd as La. DFT has Nd with its 4f shell in the core, so the edges leave out any 4f levels.", "By our own rule, a cell is partly crystallised if its cations' strongest Bragg peak is over half a perfect crystal's. Glassy ones have 0.15 to 0.4 of it, and some lie between.", "The hybrid's gaps of these glasses can miss those of real films by about 2 eV either way. Silica's is 9.9 eV against a measured 8.9 (Afanas'ev and Stesmans, 2000), and MgO's barriers on GaN are 2.3 eV for holes and 0.1 for electrons, against a measured 1.2 and 2.8 (Supardan and colleagues, 2019)."], "percent_of_stacks_with_a_gap": 30.0, "channel_gap_ev": 3.137, "values": {"electron_barrier_ev": null, "hole_barrier_ev": null, "insulator_gap_ev": 5.441, "density_g_cm3": 5.703, "optical_permittivity": 3.557}, "standard_errors_of_sampling": {"electron_barrier_ev": 0.231, "hole_barrier_ev": 0.24, "insulator_gap_ev": 0.122, "density_g_cm3": 0.06, "optical_permittivity": 0.021}, "partly_crystallised_but_counted_with_the_rest": {"stacks": "0 of 10", "cells_of_the_glass": "0 of 6"}, "definitions": "The barrier for holes is the channel's valence edge less the insulator's, and that for electrons is the insulator's conduction edge less the channel's. By our own rule, the glass's valence edge passes over one filled level for every 20 anions, which in oxides usually puts it 0.2 to 0.7 eV under the highest, and with nitrogen can put it further. Its conduction edge passes over up to as many empty levels that are spread over fewer than ten atoms.", "notes_on_the_results": {"why_null": "Most of this design's stacks have no gap, so charge can cross their interfaces and pin the line-up. The mean barriers are left null, as are those of each stack with no gap."}, "run_times": ["r²SCAN and HSE06 on the channel's crystal in our DFT code (8 atoms): 8 s on 16 vCPUs (Intel Xeon).", "melt, quench and vibrations of the glass with PET-MAD, 6 runs (99 atoms): 1,148 to 1,833 s each on 4 vCPUs (AMD EPYC, Intel Xeon).", "r²SCAN relaxation of the glass in our DFT code, 6 runs (99 atoms): 255 to 538 s each on 16 vCPUs (AMD EPYC).", "levels of the glass in our DFT code, once with HSE06 and twice with dielectric-dependent PBE0, 6 runs (99 atoms): 263 to 742 s each on 16 vCPUs (AMD EPYC, Intel Xeon).", "melt and quench of the insulator on the channel with PET-MAD, 10 runs (279 atoms): 1,009 to 1,935 s each on 16 vCPUs (AMD EPYC).", "r²SCAN relaxation of the stack in our DFT code, 10 runs (375 atoms): 256 to 653 s each on 16 vCPUs (AMD EPYC, Intel Xeon)."]}